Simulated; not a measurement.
{"property": "core-level binding energies and their shifts (XPS)", "surface": "bare Pd(111)", "species": "What this step leaves on the surface.", "step": "Dissociative adsorption, on bare Pd(111): NH₃ dissociates at a bond to H", "equation": "NH₃ → NH₂* + H*", "notation": "A star marks what is bound to the surface.", "molecules": ["NH₃, ammonia"], "structure_from": "r²SCAN+rVV10 in our DFT code relaxed it, after a search with a learned potential. In that functional the step's energy is -0.64 eV, where a negative one is downhill. That doesn't show that the step occurs, and the product may have lower forms.", "series": ["Core levels after a step on several surfaces: NH₃ dissociates at a bond to H, changing the surface", "Core levels after a step on bare Pd(111): HY dissociates at a bond to H, changing the molecule HY"], "slab": "The slab was cut from the bulk crystal, with 4 atomic layers. The lowest 2 are held at the bulk's places. Here its cell has 64 Pd, N and 3 H in all, on 1.05 nm², which makes 0.95 of the added species per nm².", "definition": "A binding energy is the energy that takes one electron out of that atom's core shell, with the other electrons relaxed and the nuclei held, as in the main line of an X-ray photoelectron spectrum (XPS). It counts from the Fermi level. For a shift from a gas, the clean face's work function is added. A shift is this line less the other, so that a positive one is a higher binding energy. Its initial-state part is the change in the depth of the shell's Kohn–Sham level without a hole, and its final-state part is the rest, which is negative where the hole is better screened. Satellites, multiplets and vibrations are left out.", "method": "Plane-wave PAW DFT in VASP 6.6.1, in r²SCAN, RPBE and PBEsol, all on that one structure, with a cutoff of 450 eV, real-space projectors, Gaussian smearing of 0.15 eV, a shifted 3×3 mesh, and the Coulomb kernel cut off across the vacuum. The PAW files are Pd, N_GW and H. Each energy is the difference of two self-consistent total energies, with and without the hole (ΔSCF). The hole is spherical and has no spin, and the rest of the core is frozen. The runs have no spin. The electron goes to the Fermi level. Our own classical correction, for a charge and its mirror image with the calculated dipole, takes out the repulsion of the hole's periodic images. Charges are Bader's, from critic2, and count the hole's own. They're only a rough guide to a shift, since a hole makes its atom's basin swell, and the border between two atoms of one element moves easily. So a species' gain of Bader electrons overstates what the hole draws from the slab, most of all where its atom is bonded to the surface. A bond here is a distance within about 0.4 Å of the sum of two covalent radii.", "scale": "The calculation gives only differences, so each functional is made to match one measured line of each element, which no shift depends on: N 1s at 405.52 eV in NH3 gas (as given by Jana and Herbert, 2023); Pd 3d5/2 at 335.08 eV from the Fermi level in palladium (as given by NIST Technical Note 1289).", "known_errors": "Our lab check was on faces of metals, clean and with atoms or small molecules. r²SCAN missed 19 measured shifts of the substrate's own top atoms by 0.07 eV on average, or 20% of their mean size (RPBE by 0.06 eV and PBEsol by 0.06 eV), and by 0.1 at most, and had the right sign in 15 of the 15 of 0.2 eV or more. It missed 34 binding energies by 0.20 eV on average, or 0.05% (RPBE by 0.26 eV and PBEsol by 0.27 eV), and by 0.7 at most. In a change of those from one species or surface to another it missed by 0.29 eV, or 23% of the changes' mean size. That met our own marks. On the molecules by which we chose the PAW files, r²SCAN's shifts differed on average from those of all-electron PySCF, whose whole core relaxes, by 0.04 eV for N (1%; 8 molecules; 0.02 eV in the final-state part alone) and 0.12 eV for Pd (in a shift of only 0.0; 2 molecules; 0.01 eV in the final-state part alone). In tests on Al, Cu or Ru, a line moved by 0.02 eV on average and 0.07 at most with the holes twice as far apart, at the same coverage (6 holes, in PBEsol); by 0.01 eV on average and 0.02 at most with a finer k-mesh (6 holes, in PBEsol); by 0.04 eV on average and 0.14 at most with a cutoff of 600 eV and exact projectors (6 holes, in r²SCAN). At the top of a tall species the holes' distance moved one by 0.11 eV. No thicker slab of a metal was tested. No shift of a surface species from a free molecule was checked against measurements, and such a one also has the error of the face's vacuum level. The lines are for this coverage, and include the field of the species in the other cells. In three PBEsol tests outside metals, a quarter of the coverage moved a line by 0.14 to 0.37 eV, or 14 to 27% of the species' change to the vacuum level. A line also depends on its structure: bonds 0.02 Å shorter moved one molecule's Hf 4f by 0.22 eV.", "substrate": {"about": "Its own lines are of a hole in a supercell of 64 atoms of the bulk crystal, at the slab's calculated lattice. The scales' crystals have lattices of their own, so even a pure metal's line can differ a little from the one that sets its scale.", "binding_energy_eV": {"Pd 3d5/2": {"r²SCAN": 335.09, "RPBE": 335.09, "PBEsol": 335.09}}, "clean_face's_work_function_eV": {"r²SCAN": 5.28, "RPBE": 5.08, "PBEsol": 5.4}, "work_function_with_the_species_in_r²SCAN_eV": 4.84}, "lines": [{"line": "N 1s", "atom": "N1", "which_is": "N in NH2, bonded to 2 H, and to 2 Pd of the surface", "atoms_like_it_with_itself": 1, "bond_lengths_ang": {"H": [1.02, 1.02], "surface Pd": [2.05, 2.05]}, "height_over_the_clean_face's_outermost_heavy_atom_ang": 1.6, "binding_energy_eV": {"r²SCAN": 397.73, "RPBE": 397.8, "PBEsol": 397.88}, "shifts": [{"from": "free NH3's N bonded to 3 H", "eV": {"r²SCAN": -2.51, "RPBE": -2.65, "PBEsol": -2.25}, "initial-state_part_in_r²SCAN_eV": 2.57, "final-state_part_in_r²SCAN_eV": -5.08}], "in_r²SCAN": {"bader_charge_without_and_with_the_hole_e": [-1.06, -1.17], "species'_gain_of_bader_electrons_with_the_hole": 0.7, "correction_for_the_hole's_images_already_included_eV": -0.01}}, {"line": "Pd 3d5/2", "atom": "Pd2", "which_is": "surface Pd bonded to 9 Pd, and to N of the species", "atoms_like_it_with_itself": 2, "bond_lengths_ang": {"Pd": "2.75 to 2.84", "species N": [2.05]}, "height_over_the_clean_face's_outermost_heavy_atom_ang": 0.1, "binding_energy_eV": {"r²SCAN": 335.51, "RPBE": 335.46, "PBEsol": 335.45}, "shifts": [{"from": "the substrate's own line", "eV": {"r²SCAN": 0.42, "RPBE": 0.37, "PBEsol": 0.37}, "initial-state_part_in_r²SCAN_eV": 0.31, "final-state_part_in_r²SCAN_eV": 0.11}], "in_r²SCAN": {"bader_charge_without_and_with_the_hole_e": [0.15, 0.28], "range_of_the_like_atoms'_initial-state_shifts_from_this_one_eV": [0.0, 0.07], "correction_for_the_hole's_images_already_included_eV": 0.0}}, {"line": "Pd 3d5/2", "atom": "Pd3", "which_is": "surface Pd bonded to H and 9 Pd", "atoms_like_it_with_itself": 3, "bond_lengths_ang": {"H": [1.79], "Pd": "2.73 to 2.82"}, "height_over_the_clean_face's_outermost_heavy_atom_ang": 0.0, "binding_energy_eV": {"r²SCAN": 335.06, "RPBE": 335.02, "PBEsol": 335.0}, "shifts": [{"from": "the substrate's own line", "eV": {"r²SCAN": -0.03, "RPBE": -0.06, "PBEsol": -0.09}, "initial-state_part_in_r²SCAN_eV": -0.3, "final-state_part_in_r²SCAN_eV": 0.27}], "in_r²SCAN": {"bader_charge_without_and_with_the_hole_e": [0.0, 0.19], "correction_for_the_hole's_images_already_included_eV": 0.0}}], "agreement_of_the_functionals": {"shifts_whose_sign_they_agree_on": 2, "shifts_whose_sign_they_disagree_on": 0, "other_shifts_within_0.1_eV_of_zero_in_one_or_more": 1, "their_mean_span": "0.17 eV, or 17% of the shifts' mean size"}, "clean_face's_top_atoms'_binding_energies_in_r²SCAN_eV": ["Pd bonded to 9 Pd, 0.0 Å deep: 334.83", "Pd bonded to 12 Pd, 2.2 Å deep: 335.02"], "structure": {"about": "In Å, with z along the outward normal. The atoms with lines are numbered, and the rest of the species and the slab's nearest atoms follow.", "cell_ang": [[11.004, 0.0, 0.0], [-5.502, 9.529, 0.0], [0.0, 0.0, 19.0]], "atoms": ["N1 0.00 0.00 0.00", "Pd2 -0.79 1.15 -1.50", "Pd3 -3.55 1.13 -1.55", "H -0.70 -0.40 0.62", "H 0.73 0.42 0.56", "H -3.52 2.74 -0.77", "Pd 0.59 -1.26 -1.51", "Pd 2.03 1.19 -1.64", "Pd -6.29 1.15 -1.60", "Pd -4.91 -1.23 -1.59", "Pd -2.20 -1.26 -1.63", "Pd -2.13 3.56 -1.55", "Pd -2.12 1.95 -3.78", "Pd -3.52 -0.42 -3.85", "Pd -4.89 1.96 -3.84", "Pd 0.61 3.55 -1.59", "Pd -4.92 3.55 -1.56", "Pd -0.77 -0.42 -3.84", "Pd 0.60 1.96 -3.84"]}, "run_times": ["the ground state of a slab in VASP, in PBEsol and then RPBE and then r²SCAN (68 atoms): 1,559 s on 16 vCPUs (Intel Xeon).", "a core hole of a slab in VASP, in PBEsol and then RPBE and then r²SCAN, 3 runs (68 atoms): 1,214 to 2,319 s each on 16 vCPUs (AMD EPYC, Intel Xeon)."]}